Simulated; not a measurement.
{"formula": "CeCoIn5", "space_group": "P4/mmm", "property": "relaxed structure and ground state", "method": {"name": "r²SCAN+D4", "program": "dft", "in_general": "The crystal is relaxed with density functional theory in a plane-wave PAW code, using r²SCAN+D4, with spin. That is r²SCAN, a meta-GGA functional, with the D4 correction for dispersion forces. DFT starts from a learned potential's guess (PET-MAD or PET-OMat) where that lies near the starting structure, and from the starting structure too where the guess goes far. A few collinear magnetic orders are tried wherever a moment survives, and the relaxation keeps the starting symmetry unless such an order lowers it. All this is at 0 K, for perfectly ordered crystals, without zero-point energy, spin–orbit coupling or a Hubbard U. D4 adds an attraction between pairs of atoms, whose strength goes by their elements, their numbers of neighbours and their estimated charges, and a term for triples. For many elements the pairs' strength can change abruptly with the number of neighbours, which put steps of up to 40 meV per atom in the energies of their measured crystals as we scaled the cells. Such steps turned up with Be, Na, Mg, K, Ca, Cr, Mn, Fe, Co, Ni, Rb, Sr, Tc, Ru, Pd, In, Sn, Cs, Ba, Eu, Re, Os, Tl and Pb, though seldom with some of them. Smaller ones, of up to about 7 meV per atom, also turned up with some of the other elements, most often Mo and W.", "caveats": ["In our tests, without D4, r²SCAN made most magnetic metals' net moments too large, a few by over half. A weak moment can be several times too large, and even a large one may not be real.", "r²SCAN puts the magnetic metals Cr, Fe and Co too low in energy beside many of their compounds, so one that has been made can seem unstable, most of all where that element is among its competing phases. In our tests, the formation energies of CoSb, Co₂P, Zr₂Co, HfCo₂, FeGe, FeSi and Cr₃Si lay about 0.1 to 0.2 eV per atom above measured ones, but those of Pt's alloys with Cr or Fe (CrPt₃, FePt, FePt₃ and Fe₃Pt) lay about as far below."]}, "notes": ["r²SCAN leaves the 4f electron of trivalent Ce at the Fermi level, which can make an insulator a metal. A partly filled 4f shell has several states in r²SCAN, and a calculation can end in one that is up to 0.1 eV per atom above the lowest. r²SCAN puts the magnetic metals Cr, Fe and Co too low in energy beside many of their compounds, so one that has been made can seem unstable, most of all where that element is among its competing phases. In our tests, the formation energies of CoSb, Co₂P, Zr₂Co, HfCo₂, FeGe, FeSi and Cr₃Si lay about 0.1 to 0.2 eV per atom above measured ones, but those of Pt's alloys with Cr or Fe (CrPt₃, FePt, FePt₃ and Fe₃Pt) lay about as far below.", "In our tests, without D4, r²SCAN made most magnetic metals' net moments too large, a few by over half. A weak moment can be several times too large, and even a large one may not be real.", "The dispersion term of r²SCAN+D4 can change abruptly with an atom's number of neighbours. As we scaled measured crystals' cells, this put steps of up to 9 meV per atom in the energies of some with Co, and of up to 8 meV per atom in the energies of some with In. We didn't check this crystal or its elements' references for such a step. One could make its cell and energy wrong."], "structure": {"cell": {"a": 4.615, "c": 7.469}, "sites": [["Ce", "1a", 0, 0, 0], ["Co", "1b", 0, 0, 0.5], ["In", "1c", 0.5, 0.5, 0], ["In", "4i", 0, 0.5, 0.3088]], "relaxed_in": "r²SCAN+D4", "starting_structure": "a measured one from the Crystallography Open Database", "before_relaxation": {"space_group": "P4/mmm", "cell": {"a": 4.601, "c": 7.54}, "sites": [["Ce", "1a", 0, 0, 0], ["Co", "1b", 0, 0, 0.5], ["In", "1c", 0.5, 0.5, 0], ["In", "4i", 0, 0.5, 0.3103]]}}, "values": {"volume_Å3_per_atom": 22.72, "density_g_per_cm3": 8.07, "formation_energy_eV_per_atom": -0.333, "band_gap_eV": 0.0, "magnetic_order": "antiferromagnetic", "net_spin_moment_μB_per_formula_unit": 0.0, "largest_atomic_spin_moment_μB": 1.0}, "measured": ["Measured at an unlisted temperature: a = 4.601 Å and c = 7.540 Å (Izvestiya Akademii Nauk SSSR, Metally, page 213, 1989; COD 1524640). The relaxed volume is 0.3% smaller. In the measured cell, the relaxed fractional coordinates put every atom within 0.02 Å of its measured place."], "notes_on_the_results": {"notes": ["Relaxed CeCoIn₅: space group P4/mmm, 7 atoms in the primitive cell, 22.72 Å³ per atom, 8.07 g/cm³", "Neighbours: Ce has 12 In at 3.26 Å. Co has 8 In at 2.71 Å [cube]. In1 has 8 In at 3.26 Å and 4 Ce at 3.26 Å [cuboctahedron]. In2 has 2 Co at 2.71 Å, 7 In (1 at 2.86 and 6 at 3.26 Å) and 2 Ce at 3.26 Å. The shortest Ce–Co distance is 3.73 Å.", "Formation energy: −0.333 eV per atom, from fcc Ce (space group Fm-3m), ferromagnetic fcc Co (space group Fm-3m; r²SCAN+D4 puts this form 26 meV per atom lower than hcp Co) and fcc In (space group Fm-3m, not its usual form).", "Magnetism: antiferromagnetic, with no net moment. Co spins are opposed in all of the Co–Co pairs at 4.61 Å and in none at 6.53 Å. Ce spins are opposed in all of the Ce–Ce pairs at 4.61 Å and in none at 6.53 Å. The spins form alternating (110) layers, 3.3 Å apart. The moments within atomic spheres, whose radii are about 0.4 of each atom's shortest bond and so grow with it, are Ce ±0.97, Co ±1.00 μB.", "This is the lowest state found from seven collinear starts. On the structure relaxed from parallel spins, rougher runs with fewer k-points give the states these energies in meV per Ce or Co atom, by the share of pairs that are opposed: this order (all of Co–Co at 4.59 Å and all of Ce–Ce at 4.59 Å), −15.7; all of Ce–Ce at 4.59 Å (no moment on Co), −7.5; half of Co–Co at 4.59 Å and half of Ce–Ce at 4.59 Å (0.4 μB on Co), −4.3; parallel (0.1 μB on Co), 0. With each relaxed and with the full k-points, this state lies 21 meV per Ce or Co atom below the state that parallel spins led to. The list leaves out further states, from −3.2 up.", "Band gap (r²SCAN+D4): none, so it is a metal. The density of states at the Fermi level, averaged over about 0.1 eV, is 0.48 per eV per atom."]}, "run_times": {"this_calculation": ["r²SCAN+D4 single point, 9 runs: from 12 s (7 atoms, 75 k-points, spin-polarised) to 4.5 min (7 atoms, 576 k-points, spin-polarised) on 4 vCPUs, summing to 16 min.", "r²SCAN+D4 single point, 2 runs (14 atoms, spin-polarised): 19 s (128 k-points, light settings) and 40 s (288 k-points) on 16 vCPUs (Intel Xeon).", "r²SCAN+D4 relaxation, 3 runs (spin-polarised): from 61 s (14 atoms, 128 k-points, 5 steps) to 81 s (7 atoms, 576 k-points, 4 steps) on 16 vCPUs, summing to 3.5 min.", "r²SCAN+D4 single point with band energies (14 atoms, 288 k-points, bands at 85 k-points, spin-polarised): 34 s on 16 vCPUs (AMD EPYC).", "Together these used 2.4 vCPU-hours."]}}